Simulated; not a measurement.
{"material": "Ni₂Ga₃ on diamond(111)", "family": "contacts to diamond", "design": {"semiconductor": "diamond", "face": "(111)", "contact": "Ni2Ga3", "termination": null}, "name": "Ni₂Ga₃ on diamond(111)", "semiconductor": "diamond", "semiconductor_face": "(111)", "contact": "Ni2Ga3", "contact_structure": "relaxed from COD 7221118", "contact_space_group": "P-3m1", "spin": "none, so any magnetic order is left out", "terminating_element": null, "segregated_element": null, "method": "Periodic cells of alternating semiconductor and contact, each with two interfaces and its own orientation of the contact, which takes the strain. The learned potential PET-MAD chose each cell's endings and arrangement. Our DFT code then relaxed all but the semiconductor's middle in r²SCAN (PAW, 480 eV). A barrier joins r²SCAN's Fermi level to the bulk's HSE06 band edges through the electrostatic potential in that middle, with spin–orbit coupling in the valence edge. It and the interface energy are means of the cell's two interfaces. The interface energy is against the bulk semiconductor and the strained contact, whose strain energy is the learned potential's, at the chemical potentials given, which are in the middle of any range that is left free, and against the pure element for any added atoms. That with no reservoir has each cell at the potentials that favour it least, of those that the two crystals allow. A relaxation has settled once its forces are under 0.12 eV/Å and the next step promises under 0.03 eV, or once they are under 0.35 eV/Å and two steps have gained under 0.03 eV.", "check_against_measurements": {"summary": "This method failed its comparison with measurements on such contacts. Against published hole barriers of 38 contacts on bare or terminated diamond, it was 0.62 eV off (root mean square), and 0.31 eV too high on average. The difference between two contacts or terminations was 0.66 eV off, which ties with the 0.67 eV of predicting none. Compounds and interface energies are unchecked. That comparison came before terminated faces were made to keep their order, and a rerun of most of those cases was no better. The calculated gap is 5.30 eV, against a measured 5.47 (as quoted by Baumann and Nemanich, Journal of Applied Physics 83, 2072, 1998). So these values are this method's, and aren't known to be a real contact's.", "properties": {}}, "notes": ["every interface is clean and at 0 K; the search lets the outer 3 to 4 Å of each crystal mix, which for a reactive metal can take up most or all of the contact, as that may be only 11 Å thick", "the search is short and can miss the lowest arrangement, and the barriers have no image lowering or band bending", "the k-mesh is shifted to leave out the zone's centre, so states at a band's very edge aren't sampled; a negative barrier means that the Fermi level lies in the band, and its size is rough", "VASP supplied the band edges' small steps from the k-mesh to the true extrema, and the spin–orbit shift"], "electron_barrier_eV": 4.3, "hole_barrier_eV": 1.0, "hse06_band_gap_eV": 5.3, "interface_energy_J_per_m2": 3.85, "interface_energy_with_no_reservoir_J_per_m2": 4.08, "values_are": "means over the cells", "cells_without_a_result": 0, "barrier_standard_error_eV": 0.18, "barrier_standard_error_is": "from these cells' scatter", "chemical_potentials_against_the_elements_eV": {"C": 0.0, "Ni": -0.53, "Ga": -0.35}, "cells": [{"contact_face": "(0001)", "contact_strains_percent": [-4.4, -4.4], "area_angstrom2": 38.4, "formula": "C140Ga21Ni16", "electron_barrier_eV": 4.12, "hole_barrier_eV": 1.18, "interface_energy_J_per_m2": 3.8, "k_mesh": [6, 6, 1], "largest_force_eV_per_angstrom": 0.278, "relaxation_settled": true, "thickest_mixed_layer_angstrom": 0.0, "contact_atoms": 37, "contact_atoms_over_3.6_angstrom_from_the_semiconductors": 21, "structure_from_the_learned_potential": {"lattice_angstrom": [[-1.259, 6.541, 0.0], [-5.035, -4.361, 0.0], [1.684, 2.908, 33.755]], "species": ["Ga", "Ga", "Ga", "Ni", "Ni", "Ni", "Ga", "Ga", "Ga", "Ni", "Ni", "C", "C", "C", "C", "C", "C", "C", "C", "C", "C", "C", "C", "C", "C", "C", "C", "C", "C", "C", "C", "C", "C", "C", "C", "C", "C", "C", "C", "C", "C", "C", "C", "C", "C", "C", "C", "C", "C", "C", "C", "C", "C", "C", "C", "C", "C", "C", "C", "C", "C", "C", "C", "C", "C", "C", "C", "C", "C", "C", "C", "C", "C", "C", "C", "C", "C", "C", "C", "C", "C", "C", "C", "C", "C", "C", "C", "C", "C", "C", "C", "C", "C", "C", "C", "C", "C", "C", "C", "C", "C", "C", "C", "C", "C", "C", "C", "C", "C", "C", "C", "C", "C", "C", "C", "C", "C", "C", "C", "C", "C", "C", "C", "C", "C", "C", "C", "C", "C", "C", "C", "C", "C", "C", "C", "C", "C", "C", "C", "C", "C", "C", "C", "C", "C", "C", "C", "C", "C", "C", "C", "Ni", "Ni", "Ga", "Ga", "Ga", "Ni", "Ni", "Ni", "Ga", "Ga", "Ga", "Ga", "Ga", "Ga", "Ni", "Ni", "Ni", "Ga", "Ga", "Ga", "Ni", "Ni", "Ni", "Ga", "Ga", "Ga"], "cartesian_positions_angstrom": [[-5.043, -0.001, -14.816], [-1.267, 0.729, -14.704], [-3.78, 3.631, -14.57], [-2.923, -0.584, -13.671], [-5.597, 2.128, -13.672], [-1.571, 2.818, -13.672], [-3.456, 1.762, -12.549], [-2.327, 4.854, -12.549], [-4.3, -2.257, -12.545], [-5.042, -0.003, -12.526], [-1.26, 0.732, -12.101], [-5.034, -0.001, -10.557], [-3.776, 2.176, -10.545], [-2.514, 4.37, -10.547], [-3.783, -2.182, -10.537], [-1.257, 2.143, -10.475], [-2.485, 0.024, -10.474], [-0.033, 0.016, -10.476], [-5.038, 2.906, -10.082], [-2.518, 2.907, -10.089], [-2.515, -1.45, -10.086], [-5.036, -1.46, -10.05], [-1.262, 5.091, -10.055], [-3.772, 0.732, -10.055], [-1.256, 0.728, -9.963], [-2.512, 2.917, -8.482], [-5.032, 2.909, -8.478], [-2.521, -1.444, -8.481], [-5.033, -1.457, -8.469], [-1.252, 5.099, -8.471], [-3.767, 0.732, -8.474], [-1.26, 0.73, -8.412], [-3.775, 3.642, -7.985], [-5.027, 1.462, -7.967], [-1.254, 3.64, -7.97], [-3.776, -0.72, -7.97], [-1.26, -0.728, -7.955], [-5.029, -2.908, -7.959], [-2.517, 1.467, -7.957], [-1.245, 3.634, -6.416], [-3.775, 3.632, -6.428], [-5.03, 1.455, -6.417], [-1.259, -0.736, -6.409], [-3.766, -0.729, -6.42], [-5.026, -2.909, -6.416], [-2.512, 1.463, -6.413], [-2.512, 4.351, -5.911], [-3.772, 2.182, -5.903], [0.004, -0.004, -5.908], [-2.514, 0.006, -5.904], [-5.022, 0.002, -5.91], [-3.77, -2.182, -5.906], [-1.248, 2.182, -5.901], [-2.515, 4.359, -4.369], [-2.513, 0.004, -4.363], [-3.776, 2.186, -4.362], [-5.032, -4.355, -4.367], [-5.028, 0.004, -4.369], [-3.771, -2.176, -4.365], [-1.253, 2.185, -4.361], [-5.03, -1.449, -3.855], [-1.254, 5.089, -3.86], [-3.771, 0.73, -3.856], [-5.034, 2.913, -3.855], [-1.255, 0.731, -3.854], [-2.513, 2.909, -3.854], [-2.512, -1.451, -3.857], [-5.036, -1.454, -2.313], [-1.259, 5.088, -2.313], [-3.777, 0.727, -2.313], [-5.036, 2.907, -2.313], [-1.259, 0.727, -2.313], [-2.518, 2.907, -2.313], [-2.518, -1.454, -2.313], [-3.777, -0.727, -1.799], [-5.036, 1.454, -1.799], [-2.518, 1.454, -1.799], [-3.777, 3.634, -1.799], [-5.036, -2.907, -1.799], [-1.259, 3.634, -1.799], [-1.259, -0.727, -1.799], [-3.777, -0.727, -0.257], [-5.036, 1.454, -0.257], [-2.518, 1.454, -0.257], [-3.777, 3.634, -0.257], [-5.036, -2.907, -0.257], [-1.259, 3.634, -0.257], [-1.259, -0.727, -0.257], [-2.518, 0.0, 0.257], [-3.777, 2.18, 0.257], [-1.259, 2.18, 0.257], [-2.518, 4.361, 0.257], [-3.777, -2.18, 0.257], [-5.036, 0.0, 0.257], [-1.259, 6.541, 0.257], [-2.518, 0.0, 1.799], [-3.777, 2.18, 1.799], [-1.259, 2.18, 1.799], [-2.518, 4.361, 1.799], [-3.777, -2.18, 1.799], [-5.036, 0.0, 1.799], [-1.259, 6.541, 1.799], [-1.259, 0.727, 2.313], [-2.518, 2.907, 2.313], [-5.036, -1.454, 2.313], [-1.259, 5.088, 2.313], [-2.518, -1.454, 2.313], [-3.777, 0.727, 2.313], [-5.036, 2.907, 2.313], [-1.255, 0.724, 3.855], [-2.514, 2.908, 3.858], [-5.033, -1.452, 3.854], [-1.26, 5.09, 3.858], [-2.522, -1.455, 3.86], [-3.775, 0.729, 3.857], [-5.029, 2.91, 3.863], [-3.778, -0.723, 4.374], [-1.261, -0.727, 4.37], [-1.255, 3.64, 4.371], [-2.515, 1.452, 4.369], [-5.032, -2.91, 4.368], [-5.038, 1.452, 4.374], [-3.768, 3.636, 4.377], [-1.255, 3.638, 5.914], [-2.52, 1.46, 5.911], [-5.032, -2.912, 5.906], [-3.781, -0.727, 5.924], [-1.258, -0.721, 5.919], [-3.775, 3.628, 5.922], [-5.035, 1.459, 5.926], [-1.255, 2.18, 6.38], [-3.777, -2.181, 6.423], [-2.518, 0.004, 6.425], [-2.519, 4.362, 6.42], [-6.293, 2.178, 6.431], [-5.034, 0.009, 6.43], [-3.778, 2.183, 6.433], [-1.256, 2.181, 7.929], [-3.783, -2.186, 8.008], [-2.52, 0.015, 8.013], [-2.511, 4.366, 8.008], [0.008, 0.0, 8.038], [-5.039, 0.004, 8.04], [-3.776, 2.181, 8.04], [-2.484, 2.894, 8.429], [-5.064, -1.469, 8.432], [-1.254, 0.758, 8.431], [-1.263, 5.084, 8.495], [-3.774, 0.732, 8.497], [-5.035, 2.912, 8.495], [-2.52, -1.449, 8.505], [-1.253, 2.184, 10.06], [-2.519, -1.451, 10.471], [-3.252, 0.807, 10.493], [-1.454, 4.6, 10.494], [-4.101, -3.225, 10.494], [-4.636, -0.872, 11.614], [-3.221, 2.965, 11.618], [-0.954, 0.087, 11.62], [-5.038, 1.452, 12.516], [-1.257, 2.177, 12.651], [-2.517, -1.452, 12.762], [-0.814, 0.008, 14.063], [-3.363, 2.882, 14.05], [-4.635, -0.709, 14.05], [-2.519, -1.453, 15.135], [-5.034, 1.452, 15.074], [-1.257, 2.181, 15.122], [-2.937, 0.727, 15.85], [-4.199, -2.915, 15.85], [-1.676, 4.369, 15.849], [-0.839, 0.002, 16.628], [-3.356, 2.906, 16.566], [-4.618, -0.728, 16.576], [-2.513, -1.428, 17.651], [-5.06, 1.444, 17.639], [-1.24, 2.162, 17.65]]}, "structure_relaxed_in_r2scan": {"lattice_angstrom": [[-1.259, 6.541, 0.0], [-5.035, -4.361, 0.0], [1.719, 2.878, 33.813]], "species": ["Ga", "Ga", "Ga", "Ni", "Ni", "Ni", "Ga", "Ga", "Ga", "Ni", "Ni", "C", "C", "C", "C", "C", "C", "C", "C", "C", "C", "C", "C", "C", "C", "C", "C", "C", "C", "C", "C", "C", "C", "C", "C", "C", "C", "C", "C", "C", "C", "C", "C", "C", "C", "C", "C", "C", "C", "C", "C", "C", "C", "C", "C", "C", "C", "C", "C", "C", "C", "C", "C", "C", "C", "C", "C", "C", "C", "C", "C", "C", "C", "C", "C", "C", "C", "C", "C", "C", "C", "C", "C", "C", "C", "C", "C", "C", "C", "C", "C", "C", "C", "C", "C", "C", "C", "C", "C", "C", "C", "C", "C", "C", "C", "C", "C", "C", "C", "C", "C", "C", "C", "C", "C", "C", "C", "C", "C", "C", "C", "C", "C", "C", "C", "C", "C", "C", "C", "C", "C", "C", "C", "C", "C", "C", "C", "C", "C", "C", "C", "C", "C", "C", "C", "C", "C", "C", "C", "C", "C", "Ni", "Ni", "Ga", "Ga", "Ga", "Ni", "Ni", "Ni", "Ga", "Ga", "Ga", "Ga", "Ga", "Ga", "Ni", "Ni", "Ni", "Ga", "Ga", "Ga", "Ni", "Ni", "Ni", "Ga", "Ga", "Ga"], "cartesian_positions_angstrom": [[-5.06, 0.014, -14.825], [-1.289, 0.74, -14.699], [-3.789, 3.626, -14.527], [-2.968, -0.566, -13.665], [-5.633, 2.091, -13.651], [-1.529, 2.843, -13.643], [-3.459, 1.798, -12.543], [-2.364, 4.864, -12.537], [-4.303, -2.284, -12.529], [-5.037, -0.002, -12.49], [-1.288, 0.739, -12.115], [-5.039, -0.0, -10.544], [-3.777, 2.178, -10.538], [-2.524, 4.368, -10.541], [-3.789, -2.188, -10.538], [-1.265, 2.161, -10.48], [-2.504, 0.015, -10.484], [-0.024, 0.009, -10.472], [-5.04, 2.904, -10.083], [-2.525, 2.908, -10.088], [-2.524, -1.453, -10.087], [-5.04, -1.458, -10.053], [-1.268, 5.088, -10.056], [-3.778, 0.731, -10.058], [-1.263, 0.728, -9.988], [-2.514, 2.916, -8.486], [-5.04, 2.899, -8.483], [-2.52, -1.45, -8.488], [-5.035, -1.452, -8.476], [-1.259, 5.093, -8.475], [-3.771, 0.723, -8.479], [-1.255, 0.733, -8.426], [-3.781, 3.634, -7.991], [-5.03, 1.45, -7.978], [-1.256, 3.636, -7.975], [-3.773, -0.727, -7.975], [-1.261, -0.724, -7.966], [-5.029, -2.902, -7.96], [-2.518, 1.462, -7.969], [-1.263, 3.635, -6.424], [-3.773, 3.634, -6.431], [-5.03, 1.452, -6.429], [-1.257, -0.729, -6.421], [-3.772, -0.723, -6.425], [-5.026, -2.91, -6.415], [-2.518, 1.459, -6.423], [-2.518, 4.363, -5.908], [-3.775, 2.182, -5.91], [0.006, -0.005, -5.909], [-2.513, 0.003, -5.91], [-5.036, -0.002, -5.915], [-3.77, -2.177, -5.914], [-1.254, 2.18, -5.913], [-2.519, 4.367, -4.364], [-2.522, 0.007, -4.368], [-3.778, 2.189, -4.367], [-5.035, -4.351, -4.367], [-5.037, 0.005, -4.372], [-3.779, -2.172, -4.37], [-1.261, 2.188, -4.371], [-5.038, -1.448, -3.855], [-1.257, 5.096, -3.857], [-3.78, 0.734, -3.856], [-5.035, 2.916, -3.854], [-1.261, 0.734, -3.856], [-2.518, 2.913, -3.854], [-2.52, -1.447, -3.855], [-5.036, -1.454, -2.313], [-1.259, 5.088, -2.313], [-3.777, 0.727, -2.313], [-5.036, 2.907, -2.313], [-1.259, 0.727, -2.313], [-2.518, 2.907, -2.313], [-2.518, -1.454, -2.313], [-3.777, -0.727, -1.799], [-5.036, 1.454, -1.799], [-2.518, 1.454, -1.799], [-3.777, 3.634, -1.799], [-5.036, -2.907, -1.799], [-1.259, 3.634, -1.799], [-1.259, -0.727, -1.799], [-3.777, -0.727, -0.257], [-5.036, 1.454, -0.257], [-2.518, 1.454, -0.257], [-3.777, 3.634, -0.257], [-5.036, -2.907, -0.257], [-1.259, 3.634, -0.257], [-1.259, -0.727, -0.257], [-2.518, 0.0, 0.257], [-3.777, 2.18, 0.257], [-1.259, 2.18, 0.257], [-2.518, 4.361, 0.257], [-3.777, -2.18, 0.257], [-5.036, 0.0, 0.257], [-1.259, 6.541, 0.257], [-2.518, 0.0, 1.799], [-3.777, 2.18, 1.799], [-1.259, 2.18, 1.799], [-2.518, 4.361, 1.799], [-3.777, -2.18, 1.799], [-5.036, 0.0, 1.799], [-1.259, 6.541, 1.799], [-1.259, 0.727, 2.313], [-2.518, 2.907, 2.313], [-5.036, -1.454, 2.313], [-1.259, 5.088, 2.313], [-2.518, -1.454, 2.313], [-3.777, 0.727, 2.313], [-5.036, 2.907, 2.313], [-1.254, 0.73, 3.856], [-2.517, 2.908, 3.856], [-5.031, -1.454, 3.856], [-1.252, 5.088, 3.857], [-2.507, -1.453, 3.857], [-3.775, 0.724, 3.856], [-5.034, 2.906, 3.857], [-3.769, -0.73, 4.368], [-1.249, -0.725, 4.37], [-1.255, 3.636, 4.362], [-2.52, 1.452, 4.362], [-5.029, -2.909, 4.37], [-5.031, 1.453, 4.376], [-3.777, 3.634, 4.372], [-1.256, 3.637, 5.906], [-2.519, 1.454, 5.906], [-5.033, -2.911, 5.913], [-3.774, -0.726, 5.918], [-1.252, -0.726, 5.92], [-3.774, 3.638, 5.92], [-5.03, 1.448, 5.933], [-1.259, 2.181, 6.369], [-3.778, -2.178, 6.419], [-2.51, 0.001, 6.419], [-2.514, 4.359, 6.421], [-6.29, 2.176, 6.43], [-5.031, -0.007, 6.433], [-3.773, 2.189, 6.423], [-1.259, 2.18, 7.933], [-3.778, -2.185, 7.999], [-2.516, 0.003, 8.0], [-2.514, 4.36, 8.003], [0.0, -0.003, 8.032], [-5.031, -0.002, 8.033], [-3.78, 2.183, 8.024], [-2.5, 2.894, 8.416], [-5.052, -1.471, 8.427], [-1.257, 0.748, 8.423], [-1.255, 5.078, 8.484], [-3.767, 0.734, 8.484], [-5.042, 2.909, 8.48], [-2.519, -1.455, 8.488], [-1.235, 2.169, 10.058], [-2.524, -1.452, 10.434], [-3.256, 0.832, 10.474], [-1.42, 4.585, 10.48], [-4.1, -3.254, 10.486], [-4.592, -0.888, 11.607], [-3.185, 2.998, 11.593], [-0.996, 0.065, 11.585], [-5.03, 1.462, 12.47], [-1.237, 2.169, 12.641], [-2.5, -1.466, 12.768], [-0.783, -0.008, 14.043], [-3.334, 2.865, 14.03], [-4.607, -0.733, 14.035], [-2.508, -1.463, 15.176], [-5.014, 1.438, 15.058], [-1.239, 2.161, 15.154], [-2.921, 0.713, 15.877], [-4.185, -2.939, 15.892], [-1.657, 4.365, 15.863], [-0.828, -0.012, 16.696], [-3.334, 2.89, 16.579], [-4.603, -0.734, 16.6], [-2.508, -1.439, 17.724], [-5.059, 1.435, 17.712], [-1.235, 2.158, 17.72]]}}, {"contact_face": "(0001)", "contact_strains_percent": [-4.4, -4.4], "area_angstrom2": 38.4, "formula": "C142Ga21Ni16", "electron_barrier_eV": 4.48, "hole_barrier_eV": 0.82, "interface_energy_J_per_m2": 3.9, "k_mesh": [6, 6, 1], "largest_force_eV_per_angstrom": 0.273, "relaxation_settled": true, "thickest_mixed_layer_angstrom": 0.0, "contact_atoms": 37, "contact_atoms_over_3.6_angstrom_from_the_semiconductors": 17, "structure_from_the_learned_potential": {"lattice_angstrom": [[-1.259, 6.541, 0.0], [-5.035, -4.361, 0.0], [-2.026, -0.136, 33.954]], "species": ["Ga", "Ga", "Ga", "Ni", "Ni", "Ni", "Ga", "Ni", "Ga", "Ga", "Ni", "C", "C", "C", "C", "C", "C", "C", "C", "C", "C", "C", "C", "C", "C", "C", "C", "C", "C", "C", "C", "C", "C", "C", "C", "C", "C", "C", "C", "C", "C", "C", "C", "C", "C", "C", "C", "C", "C", "C", "C", "C", "C", "C", "C", "C", "C", "C", "C", "C", "C", "C", "C", "C", "C", "C", "C", "C", "C", "C", "C", "C", "C", "C", "C", "C", "C", "C", "C", "C", "C", "C", "C", "C", "C", "C", "C", "C", "C", "C", "C", "C", "C", "C", "C", "C", "C", "C", "C", "C", "C", "C", "C", "C", "C", "C", "C", "C", "C", "C", "C", "C", "C", "C", "C", "C", "C", "C", "C", "C", "C", "C", "C", "C", "C", "C", "C", "C", "C", "C", "C", "C", "C", "C", "C", "C", "C", "C", "C", "C", "C", "C", "C", "C", "C", "C", "C", "C", "C", "C", "C", "C", "C", "Ni", "Ga", "Ga", "Ni", "Ga", "Ni", "Ni", "Ni", "Ga", "Ga", "Ga", "Ga", "Ga", "Ga", "Ni", "Ni", "Ni", "Ga", "Ga", "Ga", "Ni", "Ni", "Ni", "Ga", "Ga", "Ga"], "cartesian_positions_angstrom": [[-3.748, -1.791, -14.86], [-2.529, 1.818, -14.817], [-1.205, 5.441, -14.696], [-0.858, 3.144, -13.781], [-4.527, 2.62, -13.776], [-2.037, -0.296, -13.726], [-2.662, 4.2, -12.544], [-3.689, -1.728, -12.535], [-4.725, 0.501, -12.517], [-0.244, 0.795, -12.488], [-2.584, 1.824, -12.351], [-2.672, -0.118, -11.995], [-3.768, -2.168, -10.573], [-0.015, 0.025, -10.538], [-1.308, 2.154, -10.526], [-5.04, 0.03, -10.509], [-3.733, 2.153, -10.499], [-2.529, -0.048, -10.501], [-2.524, 4.364, -10.499], [-5.049, -1.457, -10.113], [-5.029, 2.914, -10.104], [-1.266, 5.101, -10.053], [-1.272, 0.718, -10.014], [-2.515, 2.909, -10.019], [-2.526, -1.481, -10.004], [-3.779, 0.713, -9.991], [-5.037, -1.461, -8.49], [-5.028, 2.909, -8.488], [-1.266, 5.094, -8.464], [-1.265, 0.716, -8.456], [-2.523, -1.468, -8.46], [-3.774, 0.723, -8.454], [-2.514, 2.906, -8.454], [-5.037, -2.912, -7.979], [-5.036, 1.457, -7.97], [-1.251, 3.629, -7.97], [-3.783, -0.734, -7.954], [-1.266, -0.735, -7.956], [-3.778, 3.622, -7.955], [-2.517, 1.455, -7.948], [-5.028, -2.91, -6.422], [-5.037, 1.454, -6.421], [-3.784, -0.729, -6.409], [-1.258, 3.641, -6.418], [-1.265, -0.73, -6.42], [-2.52, 1.454, -6.408], [-3.778, 3.63, -6.411], [-5.037, 0.002, -5.908], [-1.254, 2.183, -5.907], [-3.774, -2.18, -5.902], [-0.004, -0.008, -5.906], [-2.52, 4.361, -5.903], [-2.522, -0.005, -5.905], [-3.783, 2.18, -5.899], [-3.781, -2.182, -4.361], [-5.037, -0.003, -4.371], [-1.257, 2.175, -4.362], [-2.516, 4.359, -4.366], [-2.518, -0.003, -4.367], [-3.775, 2.18, -4.363], [-6.299, 2.179, -4.364], [-5.039, -1.455, -3.854], [-1.26, 5.086, -3.856], [-3.78, 0.725, -3.856], [-5.039, 2.9, -3.858], [-1.26, 0.723, -3.853], [-2.516, 2.905, -3.858], [-2.518, -1.459, -3.856], [-5.036, -1.454, -2.313], [-1.259, 5.088, -2.313], [-3.777, 0.727, -2.313], [-5.036, 2.907, -2.313], [-1.259, 0.727, -2.313], [-2.518, 2.907, -2.313], [-2.518, -1.454, -2.313], [-3.777, -0.727, -1.799], [-5.036, 1.454, -1.799], [-2.518, 1.454, -1.799], [-3.777, 3.634, -1.799], [-5.036, -2.907, -1.799], [-1.259, 3.634, -1.799], [-1.259, -0.727, -1.799], [-3.777, -0.727, -0.257], [-5.036, 1.454, -0.257], [-2.518, 1.454, -0.257], [-3.777, 3.634, -0.257], [-5.036, -2.907, -0.257], [-1.259, 3.634, -0.257], [-1.259, -0.727, -0.257], [-2.518, 0.0, 0.257], [-3.777, 2.18, 0.257], [-1.259, 2.18, 0.257], [-2.518, 4.361, 0.257], [-3.777, -2.18, 0.257], [-5.036, 0.0, 0.257], [-1.259, 6.541, 0.257], [-2.518, 0.0, 1.799], [-3.777, 2.18, 1.799], [-1.259, 2.18, 1.799], [-2.518, 4.361, 1.799], [-3.777, -2.18, 1.799], [-5.036, 0.0, 1.799], [-1.259, 6.541, 1.799], [-1.259, 0.727, 2.313], [-2.518, 2.907, 2.313], [-5.036, -1.454, 2.313], [-1.259, 5.088, 2.313], [-2.518, -1.454, 2.313], [-3.777, 0.727, 2.313], [-5.036, 2.907, 2.313], [-1.257, 0.728, 3.856], [-2.512, 2.904, 3.859], [-5.032, -1.455, 3.854], [-1.254, 5.089, 3.852], [-2.517, -1.454, 3.851], [-3.773, 0.726, 3.862], [-5.034, 2.906, 3.859], [-3.772, -0.728, 4.368], [-5.036, -2.908, 4.37], [-1.254, -0.729, 4.367], [-1.254, 3.636, 4.369], [-5.034, 1.455, 4.372], [-3.772, 3.63, 4.372], [-2.513, 1.453, 4.378], [-3.782, -0.725, 5.902], [-1.26, -0.722, 5.905], [-1.254, 3.639, 5.911], [-3.779, 3.635, 5.916], [-5.043, -2.901, 5.918], [-5.044, 1.462, 5.922], [-2.516, 1.459, 5.931], [-5.033, 0.006, 6.41], [-2.514, 4.361, 6.414], [-2.521, -0.001, 6.414], [-3.78, -2.177, 6.411], [-0.014, 0.011, 6.427], [-1.255, 2.197, 6.443], [-3.78, 2.177, 6.442], [-2.492, 4.355, 7.963], [-3.772, -2.18, 7.95], [-2.518, -0.003, 7.972], [-5.036, 0.014, 7.974], [-0.02, 0.006, 8.011], [-1.262, 2.193, 8.062], [-3.792, 2.179, 8.073], [-1.253, 5.096, 8.46], [-2.485, -1.475, 8.471], [-4.993, -1.415, 8.454], [-5.076, 2.926, 8.471], [-3.782, 0.677, 8.478], [-1.286, 0.731, 8.492], [-2.526, 2.925, 8.528], [-2.497, -1.638, 9.964], [-4.135, -0.587, 10.313], [-2.073, 0.919, 10.445], [-4.058, -3.1, 10.472], [-2.87, 3.221, 10.49], [-1.198, 4.895, 10.497], [-2.028, -1.177, 11.689], [-0.763, 2.489, 11.731], [-4.418, 1.566, 11.734], [-0.287, 0.233, 12.653], [-4.103, -0.542, 12.774], [-2.85, 3.137, 12.817], [-1.971, -1.2, 14.156], [-0.731, 2.39, 14.159], [-4.515, 1.669, 14.16], [-2.83, 3.138, 15.228], [-0.296, 0.236, 15.202], [-4.079, -0.503, 15.232], [-3.662, -2.676, 15.966], [-2.4, 0.953, 15.955], [-1.147, 4.593, 15.944], [-1.975, -1.227, 16.706], [-0.725, 2.418, 16.681], [-4.505, 1.678, 16.68], [-2.843, 3.143, 17.75], [-0.327, 0.227, 17.746], [-4.054, -0.493, 17.762]]}, "structure_relaxed_in_r2scan": {"lattice_angstrom": [[-1.259, 6.541, 0.0], [-5.035, -4.361, 0.0], [-2.001, -0.122, 34.039]], "species": ["Ga", "Ga", "Ga", "Ni", "Ni", "Ni", "Ga", "Ni", "Ga", "Ga", "Ni", "C", "C", "C", "C", "C", "C", "C", "C", "C", "C", "C", "C", "C", "C", "C", "C", "C", "C", "C", "C", "C", "C", "C", "C", "C", "C", "C", "C", "C", "C", "C", "C", "C", "C", "C", "C", "C", "C", "C", "C", "C", "C", "C", "C", "C", "C", "C", "C", "C", "C", "C", "C", "C", "C", "C", "C", "C", "C", "C", "C", "C", "C", "C", "C", "C", "C", "C", "C", "C", "C", "C", "C", "C", "C", "C", "C", "C", "C", "C", "C", "C", "C", "C", "C", "C", "C", "C", "C", "C", "C", "C", "C", "C", "C", "C", "C", "C", "C", "C", "C", "C", "C", "C", "C", "C", "C", "C", "C", "C", "C", "C", "C", "C", "C", "C", "C", "C", "C", "C", "C", "C", "C", "C", "C", "C", "C", "C", "C", "C", "C", "C", "C", "C", "C", "C", "C", "C", "C", "C", "C", "C", "C", "Ni", "Ga", "Ga", "Ni", "Ga", "Ni", "Ni", "Ni", "Ga", "Ga", "Ga", "Ga", "Ga", "Ga", "Ni", "Ni", "Ni", "Ga", "Ga", "Ga", "Ni", "Ni", "Ni", "Ga", "Ga", "Ga"], "cartesian_positions_angstrom": [[-3.738, -1.828, -14.87], [-2.534, 1.8, -14.849], [-1.193, 5.4, -14.663], [-0.85, 3.076, -13.756], [-4.53, 2.592, -13.76], [-2.03, -0.298, -13.745], [-2.646, 4.191, -12.547], [-3.672, -1.736, -12.554], [-4.751, 0.453, -12.504], [-0.265, 0.823, -12.458], [-2.666, 1.81, -12.395], [-2.677, -0.122, -12.01], [-3.764, -2.162, -10.561], [-0.014, 0.022, -10.535], [-1.289, 2.159, -10.505], [-5.045, 0.031, -10.512], [-3.738, 2.162, -10.513], [-2.519, -0.038, -10.514], [-2.512, 4.363, -10.504], [-5.045, -1.449, -10.114], [-5.025, 2.909, -10.118], [-1.262, 5.103, -10.058], [-1.264, 0.724, -10.018], [-2.512, 2.911, -10.039], [-2.514, -1.474, -10.008], [-3.781, 0.721, -10.004], [-5.038, -1.453, -8.493], [-5.031, 2.908, -8.497], [-1.263, 5.096, -8.477], [-1.264, 0.723, -8.467], [-2.518, -1.46, -8.468], [-3.772, 0.729, -8.464], [-2.518, 2.909, -8.459], [-5.037, -2.906, -7.982], [-5.036, 1.457, -7.976], [-1.257, 3.635, -7.979], [-3.776, -0.728, -7.969], [-1.26, -0.729, -7.956], [-3.779, 3.631, -7.968], [-2.514, 1.455, -7.952], [-5.029, -2.904, -6.425], [-5.038, 1.456, -6.427], [-3.781, -0.726, -6.422], [-1.259, 3.637, -6.425], [-1.255, -0.729, -6.416], [-2.522, 1.453, -6.413], [-3.778, 3.632, -6.421], [-5.038, 0.001, -5.912], [-1.258, 2.181, -5.917], [-3.774, -2.178, -5.908], [0.003, 0.004, -5.909], [-2.519, 4.359, -5.907], [-2.516, -0.003, -5.909], [-3.782, 2.182, -5.907], [-3.777, -2.182, -4.365], [-5.037, -0.002, -4.368], [-1.257, 2.177, -4.373], [-2.517, 4.359, -4.364], [-2.521, 0.0, -4.367], [-3.774, 2.18, -4.366], [-6.294, 2.183, -4.366], [-5.037, -1.456, -3.855], [-1.258, 5.088, -3.855], [-3.779, 0.726, -3.854], [-5.033, 2.906, -3.854], [-1.26, 0.725, -3.855], [-2.514, 2.905, -3.855], [-2.518, -1.454, -3.855], [-5.036, -1.454, -2.313], [-1.259, 5.088, -2.313], [-3.777, 0.727, -2.313], [-5.036, 2.907, -2.313], [-1.259, 0.727, -2.313], [-2.518, 2.907, -2.313], [-2.518, -1.454, -2.313], [-3.777, -0.727, -1.799], [-5.036, 1.454, -1.799], [-2.518, 1.454, -1.799], [-3.777, 3.634, -1.799], [-5.036, -2.907, -1.799], [-1.259, 3.634, -1.799], [-1.259, -0.727, -1.799], [-3.777, -0.727, -0.257], [-5.036, 1.454, -0.257], [-2.518, 1.454, -0.257], [-3.777, 3.634, -0.257], [-5.036, -2.907, -0.257], [-1.259, 3.634, -0.257], [-1.259, -0.727, -0.257], [-2.518, 0.0, 0.257], [-3.777, 2.18, 0.257], [-1.259, 2.18, 0.257], [-2.518, 4.361, 0.257], [-3.777, -2.18, 0.257], [-5.036, 0.0, 0.257], [-1.259, 6.541, 0.257], [-2.518, 0.0, 1.799], [-3.777, 2.18, 1.799], [-1.259, 2.18, 1.799], [-2.518, 4.361, 1.799], [-3.777, -2.18, 1.799], [-5.036, 0.0, 1.799], [-1.259, 6.541, 1.799], [-1.259, 0.727, 2.313], [-2.518, 2.907, 2.313], [-5.036, -1.454, 2.313], [-1.259, 5.088, 2.313], [-2.518, -1.454, 2.313], [-3.777, 0.727, 2.313], [-5.036, 2.907, 2.313], [-1.262, 0.731, 3.856], [-2.519, 2.906, 3.856], [-5.039, -1.45, 3.853], [-1.261, 5.09, 3.856], [-2.518, -1.455, 3.854], [-3.78, 0.73, 3.858], [-5.039, 2.91, 3.857], [-3.777, -0.726, 4.361], [-5.04, -2.903, 4.369], [-1.261, -0.723, 4.366], [-1.261, 3.634, 4.365], [-5.038, 1.458, 4.369], [-3.778, 3.629, 4.368], [-2.52, 1.457, 4.374], [-3.778, -0.728, 5.901], [-1.257, -0.729, 5.906], [-1.256, 3.633, 5.911], [-3.773, 3.628, 5.916], [-5.037, -2.908, 5.918], [-5.036, 1.456, 5.922], [-2.513, 1.452, 5.932], [-5.035, 0.001, 6.402], [-2.511, 4.356, 6.413], [-2.518, -0.008, 6.412], [-3.773, -2.182, 6.409], [-0.007, 0.0, 6.424], [-1.251, 2.188, 6.44], [-3.776, 2.172, 6.438], [-2.495, 4.355, 7.953], [-3.77, -2.184, 7.952], [-2.512, -0.002, 7.965], [-5.034, 0.006, 7.98], [-0.014, 0.005, 8.005], [-1.254, 2.195, 8.057], [-3.784, 2.174, 8.06], [-1.254, 5.094, 8.449], [-2.479, -1.47, 8.459], [-4.998, -1.431, 8.458], [-5.063, 2.916, 8.457], [-3.772, 0.69, 8.441], [-1.279, 0.732, 8.485], [-2.526, 2.926, 8.503], [-2.481, -1.643, 9.952], [-4.138, -0.642, 10.331], [-2.071, 0.927, 10.409], [-4.013, -3.133, 10.453], [-2.835, 3.227, 10.487], [-1.165, 4.892, 10.498], [-2.017, -1.176, 11.686], [-0.733, 2.482, 11.716], [-4.324, 1.525, 11.699], [-0.238, 0.211, 12.599], [-4.068, -0.567, 12.79], [-2.812, 3.136, 12.804], [-1.954, -1.216, 14.154], [-0.71, 2.367, 14.151], [-4.504, 1.657, 14.142], [-2.794, 3.111, 15.252], [-0.281, 0.205, 15.203], [-4.056, -0.523, 15.29], [-3.639, -2.709, 15.98], [-2.374, 0.927, 15.992], [-1.124, 4.569, 15.981], [-1.96, -1.255, 16.753], [-0.704, 2.384, 16.729], [-4.479, 1.659, 16.716], [-2.809, 3.118, 17.83], [-0.301, 0.19, 17.819], [-4.014, -0.521, 17.838]]}}], "notes_on_the_results": {"notes": ["the search could add or remove atoms at the chemical potentials given, as if from a reservoir, and the interface energy includes what that gained; had the two crystals been their only source, with pure elements left over, the same cells would give 4.08 J/m², or less if those elements reacted in turn"]}, "run_times": ["structure search with the learned potential PET-MAD, 3 runs (177 to 224 atoms): 1,290 to 1,659 s each on 16 vCPUs (AMD EPYC).", "r²SCAN relaxation in our DFT code, 2 runs (177 to 179 atoms): 190 to 244 s each on 16 vCPUs (AMD EPYC).", "r²SCAN single point in our DFT code (177 atoms): 1,570 s on 16 vCPUs (AMD EPYC).", "r²SCAN single point in our DFT code (179 atoms): 281 s on 16 vCPUs (AMD EPYC)."]}